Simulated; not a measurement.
{"formula": "Mg2OSe", "space_group": "Pmmn", "property": "point defect", "of": {"defect": "F on O's site"}, "method": {"name": "HSE06 supercell at one k-point, with the atoms held where r²SCAN left them after a search in PBEsol, and corrected for its size", "program": "VASP 6.6.1, with our DFT code for the band gap and the permittivities, and pydefect 0.10.1 for the correction"}, "notes": ["Charges from +1 to −1 were calculated, in a supercell of 64 atoms whose images lie 10.9 Å apart. There, at one mean-value k-point, away from Γ, VASP relaxed twelve defect structures with PBEsol, and then, with r²SCAN, the best at each charge that the defect held. A relaxation stops, often at its first step in the second functional, once it is predicted to gain under 4 meV more in the first or 8 meV in the second, and that gain is counted. One that runs out of steps may have up to 50 meV left. The size correction (after Kumagai and Oba) uses a static permittivity of 12.6 to 15.2 by axis.", "Only the nearest neighbours are listed, so longer bonds may be left out.", "The remaining notes are on the crystal's structure and ground state.", "The gap in r²SCAN is typically 20 to 30% too narrow, by our tests."], "caution": "Some of these results are doubtful; see the notes after them.", "structure": {"origin_choice": 2, "cell": {"a": 3.684, "b": 4.047, "c": 8.092}, "sites": [["Mg", "2a", 0.25, 0.25, 0.1697], ["Mg", "2b", 0.25, 0.75, 0.4538], ["O", "2a", 0.25, 0.25, 0.4237], ["Se", "2a", 0.25, 0.25, 0.8339]], "relaxed_in": "r²SCAN", "starting_structure": "a calculated one from the Alexandria database"}, "values": {"host_band_gap_eV": 3.57, "stable_charges": [1, 0], "transition_levels": [{"charges": "+1/0", "above_valence_band_eV": 3.55, "below_conduction_band_eV": 0.02, "kind": "shallow donor"}]}, "ground_state": {"method": "r²SCAN", "program": "our DFT code", "energy_above_hull_meV_per_atom": 71, "magnetic_order": "none"}, "notes_on_the_results": {"notes": ["VASP then ran HSE06 on two of the defect's structures and on the perfect cell, with the atoms held. Those are the states that were stable in r²SCAN or might become so, and the hybrid hasn't tested any other charge. The valence-band top is the perfect cell's highest level, moved by r²SCAN's step from its k-point to the true top, and the gap of 3.6 eV is HSE06's by our DFT code.", "As the Fermi level rises through the gap, the defect's charge goes from +1 to 0. (+1/0) is shallow: no deeper state of its electron was found, and a hydrogen-like model with a calculated band mass of 0.26 free-electron masses binds it by roughly 0.018 eV. No negative state was found to be stable in the gap.", "Counting from the valence-band top, the study from r²SCAN's energies, in the same gap, has (+1/0) shallow, about 0.018 eV from the conduction-band bottom by a hydrogen-like model.", "At a charge of +1, it has 5 Mg at 2.08 to 2.34 Å, where O had 5 Mg at 2.04 to 2.09 Å.", "A shallow level's depth isn't the hybrid's own, since the model takes its mass and permittivity from the study in r²SCAN. HSE06 often makes so wide a gap too narrow, by a few tenths of an eV or, in the widest, by over 2 eV, so levels may lie further from one edge or both than is given, and one just inside the true gap may be missed."], "on_the_method": {"known_error": "Twenty donors' levels were 0.13 eV from measured ones on average, but the eight deeper than 0.1 eV were 0.3 off and the worst 1.2."}}, "run_times": {"this_property": ["Our DFT code, r²SCAN single point (8 atoms, 72 k-points): 5 s on 4 vCPUs (Intel Xeon 6975P-C).", "Our DFT code, HSE06 single point with band energies (8 atoms, 75 k-points, bands at 3 k-points): 28 s on 16 vCPUs (Intel Xeon).", "Our DFT code, r²SCAN single point with band energies (8 atoms, 160 k-points, bands at 4 k-points): 5 s on 4 vCPUs (AMD EPYC 9R45).", "Our DFT code, r²SCAN DFPT Γ-point phonons, permittivity and Born charges with their ground state (8 atoms, 72 k-points, 500-point k-mesh for the density and further k-points of its own for the field's response): 26 s on 16 vCPUs (AMD EPYC).", "pydefect, finite-size charge corrections, 14 runs: 1 to 3 s each on 4 vCPUs (AMD EPYC), summing to 37 s.", "Its runs, timed or not, include those on the perfect crystal, and the semilocal search for the defect's structures."]}}